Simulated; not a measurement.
{"formula": "TbB4", "space_group": "P4/mbm", "property": "relaxed structure and ground state", "method": {"name": "LAK", "program": "VASP 6.6.1", "in_general": "The crystal is relaxed with density functional theory in VASP, a plane-wave PAW code, using LAK, a meta-GGA functional, with spin. DFT starts from a learned potential's guess (PET-MAD or PET-OMat) where that lies near the starting structure, and from the starting structure too where the guess goes far. A few collinear magnetic orders are tried wherever a moment survives, and the relaxation keeps the starting symmetry unless such an order lowers it. All this is at 0 K, for perfectly ordered crystals, without zero-point energy, spin–orbit coupling, a Hubbard U or long-range dispersion forces. VASP gives the energies, forces and stresses, and our own optimiser moves the atoms and the cell, with the stress corrected for the finite cutoff.", "caveats": ["Holding 4f in the core can leave false steps in formation energy against La and Lu, which keep it in the valence. We haven't measured them in LAK. A frozen 4f shell overstates the lanthanides' contraction. In our r²SCAN tests against measured cells, insulators' volumes were typically 2% too large with Pr or Nd and 1 to 2% too small with Dy to Tm, against 0.5% too large with Y, La or Lu.", "Our PAW files hold the 4f electrons of Tb in the core, as those of a trivalent ion, so its 4f moments and levels are left out unless a method treats that shell by name."]}, "notes": ["Tb is calculated as trivalent, with its 4f electrons held in the core, so their moment and levels are left out.", "Holding 4f in the core can leave false steps in formation energy against La and Lu, which keep it in the valence. We haven't measured them in LAK. A frozen 4f shell overstates the lanthanides' contraction. In our r²SCAN tests against measured cells, insulators' volumes were typically 2% too large with Pr or Nd and 1 to 2% too small with Dy to Tm, against 0.5% too large with Y, La or Lu."], "structure": {"cell": {"a": 7.13, "c": 4.043}, "sites": [["Tb", "4g", 0.1816, 0.6816, 0], ["B", "4e", 0, 0, 0.2033], ["B", "4h", 0.4126, 0.9126, 0.5], ["B", "8j", 0.0385, 0.1753, 0.5]], "relaxed_in": "LAK", "starting_structure": "a measured one from the Crystallography Open Database", "before_relaxation": {"space_group": "P4/mbm", "cell": {"a": 7.12, "c": 4.031}, "sites": [["Tb", "4g", 0.183, 0.683, 0], ["B", "4e", 0, 0, 0.207], ["B", "4h", 0.418, 0.918, 0.5], ["B", "8j", 0.044, 0.176, 0.5]]}}, "values": {"volume_Å3_per_atom": 10.28, "density_g_per_cm3": 6.53, "formation_energy_eV_per_atom": -0.619, "band_gap_eV": 0.0, "magnetic_order_without_4f_moments": "none"}, "measured": ["Measured at an unlisted temperature: a = 7.120 Å and c = 4.031 Å (Elf et al., Solid State Communications, 1981; COD 1511519). The relaxed volume is 0.6% larger. In the measured cell, the relaxed fractional coordinates put every atom within 0.06 Å of its measured place."], "notes_on_the_results": {"notes": ["Relaxed TbB₄: space group P4/mbm, 20 atoms in the primitive cell, 10.28 Å³ per atom, 6.53 g/cm³", "Neighbours: Tb has 18 B at 2.74 to 3.08 Å and 5 Tb (1 at 3.66 and 4 at 3.70 Å). B1 has 5 B (1 at 1.64 and 4 at 1.75 Å) and 4 Tb at 2.74 Å. B2 has 3 B (2 at 1.73 and 1 at 1.76 Å) and 6 Tb (4 at 2.87 and 2 at 3.08 Å). B3 has 5 B (1 at 1.73, 2 at 1.75 and 2 at 1.81 Å) and 4 Tb (2 at 2.76 and 2 at 2.84 Å).", "Formation energy: −0.619 eV per atom, from hcp Tb (space group P6_3/mmc, with weak ferromagnetic 5d moments in LAK) and α-rhombohedral B (space group R-3m).", "Magnetism: no moments survive from a start with parallel spins. Tb's 4f moment is left out, since its 4f electrons are held in the core.", "Band gap (LAK): none, so it is a metal. Its electrons could fill whole bands, but these overlap the next by at least 0.82 eV. The density of states at the Fermi level, averaged over about 0.1 eV, is 0.09 per eV per atom."]}, "run_times": {"this_calculation": ["VASP, LAK single point, 2 runs (20 atoms): 92 s (24 k-points, spin-polarised, light settings) and 3.2 min (216 k-points) on 4 vCPUs (Intel Xeon).", "The learned potential PET-OMat, finite-difference Hessian to precondition DFT's relaxation, 2 runs (20 atoms): 12 to 15 s each on 4 vCPUs (AMD EPYC).", "VASP, LAK relaxation, 2 runs (20 atoms, 3 steps): 2.1 min (90 k-points) and 2.7 min (216 k-points) on 16 vCPUs (AMD EPYC).", "VASP, LAK single point with band energies (20 atoms, 216 k-points, bands at 77 k-points): 2.1 min on 16 vCPUs (AMD EPYC).", "Together these used 2.2 vCPU-hours."]}}